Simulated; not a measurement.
{"formula": "Mg3Hf2ZrN6", "space_group": "C2/m", "property": "effective masses", "method": {"name": "r²SCAN without spin–orbit coupling or phonons, as the bare bands' conductivity masses, averaged over each edge's carriers at 300 K", "program": "The DFT code and BoltzTraP2 26.3.1", "known_error": "In our tests against HSE06 with spin–orbit coupling, r²SCAN's mean masses were 8% off for the electrons of 12 semiconductors and 13% off for the holes of nine, which were mostly too light."}, "notes": ["A carrier's mass is the harmonic mean over directions.", "The distance to the next band is the least at one k-point, among the states within 0.1 eV of the edge.", "Coordinates of k are in the reciprocal axes of the conventional cell.", "The remaining notes are on the crystal's structure and ground state.", "The gap in r²SCAN is typically 20 to 30% too narrow, by our tests."], "values": {"electron_mass_mₑ": 0.38, "electron_masses_by_direction_mₑ": {"along a": 0.36, "along b": 0.37, "normal to the ab plane": 0.41}, "electron_density_of_states_mass_mₑ": 0.99, "effective_density_of_conduction_states_at_300_K_per_cm3": 2.5e+19, "conduction_bottom_at": "zone-boundary point k = (0.5, 0.5, −0.5)", "distance_to_the_next_conduction_band_eV": 1.44, "hole_mass_mₑ": 0.85, "hole_masses_by_direction_mₑ": {"along b": 0.8, "along a": 0.81, "normal to the ab plane": 0.95}, "hole_density_of_states_mass_mₑ": 1.9, "effective_density_of_valence_states_at_300_K_per_cm3": 6.5e+19, "valence_top_at": "Γ", "distance_to_the_next_valence_band_eV": 0.0}, "structure": {"cell": {"a": 5.529, "b": 9.576, "c": 5.443, "beta": 109.79}, "sites": [["Mg", "2a", 0, 0, 0], ["Mg", "4g", 0, 0.333, 0], ["Hf", "4h", 0, 0.1667, 0.5], ["Zr", "2d", 0, 0.5, 0.5], ["N", "4i", 0.2437, 0, 0.7377], ["N", "8j", 0.2468, 0.3322, 0.7372]], "relaxed_in": "r²SCAN", "starting_structure": "a calculated one from the Alexandria database"}, "ground_state": {"method": "r²SCAN", "program": "dft", "energy_above_hull_meV_per_atom": 13, "magnetic_order": "none"}, "notes_on_the_results": {"notes": ["Two bands meet at the valence top."]}, "run_times": {"this_property": ["r²SCAN single point with band energies, 5 runs (12 atoms, 80 k-points): from 8 s (bands at 129 k-points) to 14 s (bands at 320 k-points) on 16 vCPUs (AMD EPYC), summing to 54 s.", "BoltzTraP2, band interpolation and Boltzmann transport (12 atoms, 4 bands, 648 irreducible k-points): 9 s on 4 vCPUs (Intel Xeon).", "Together these used 15 vCPU-minutes."]}}